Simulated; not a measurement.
{"formula": "Cu2CdSiTe2Se2", "space_group": "Fmm2", "property": "point defect", "of": {"defect": "F on Se's site"}, "method": {"name": "DD-RSH-CAM supercell at one k-point, with the atoms held where r²SCAN+rVV10 left them after a search in PBEsol, and corrected for its size", "program": "VASP 6.6.1, with our DFT code for the band gap and the permittivities, and pydefect 0.10.1 for the correction", "known_error": "Seventeen donors' levels were 0.19 eV from measured ones on average, but the six deeper than 0.1 eV were 0.4 off and the worst 1.7."}, "notes": ["Charges from +1 to −1 were calculated, in a supercell of 48 atoms whose images lie 11.0 Å apart. There, at one mean-value k-point, away from Γ, VASP relaxed eleven defect structures with PBEsol, and then, with r²SCAN+rVV10, the best at each charge that the defect held. A relaxation stops, often at its first step in the second functional, once it is predicted to gain under 4 meV more in the first or 8 meV in the second, and that gain is counted. One that runs out of steps may have up to 50 meV left. The size correction (after Kumagai and Oba) uses a static permittivity of 11.5 to 12.5 by axis.", "VASP then ran DD-RSH-CAM on four of the defect's structures and on the perfect cell, with the atoms held. Those are the states that were stable in r²SCAN or might become so, and the hybrid hasn't tested any other charge. The valence-band top is the perfect cell's highest level, moved by r²SCAN's step from its k-point to the true top, and the gap of 1.5 eV is DD-RSH-CAM's by our DFT code. These values leave out spin–orbit coupling, which narrows the ground state's gap by 0.09 eV. DD-RSH-CAM's share of exact exchange falls from 100% at short range to 10% at long range, which is the inverse of the crystal's electronic permittivity, and is half way between at 0.4 Å. In our tests DD-RSH-CAM gives Cu₂O its measured gap, but makes those of CuCl, CuBr and CuI 0.5 to 0.8 eV too wide.", "Only the nearest neighbours are listed, so longer bonds may be left out.", "A shallow level's depth isn't the hybrid's own, since the model takes its mass and permittivity from the study in r²SCAN.", "The remaining notes are on the crystal's structure and ground state.", "r²SCAN+rVV10 puts Cu's and Ag's filled d levels too high, so such a compound's gap is typically 0.6 to 1.1 eV too narrow, and can close."], "caution": "Some of these results are doubtful; see the notes after them.", "values": {"host_band_gap_eV": 1.46, "stable_charges": [1, 0], "transition_levels": [{"charges": "+1/0", "above_valence_band_eV": 1.44, "below_conduction_band_eV": 0.01, "kind": "shallow donor"}]}, "structure": {"cell": {"a": 8.347, "b": 8.419, "c": 11.27}, "sites": [["Cu", "8b", 0.25, 0.25, 0], ["Cd", "4a", 0, 0, 0.2271], ["Si", "4a", 0, 0, 0.7296], ["Te", "8c", 0, 0.2308, 0.8715], ["Se", "8d", 0.2215, 0, 0.6047]], "relaxed_in": "r²SCAN+rVV10", "starting_structure": "a calculated one from the Open Quantum Materials Database"}, "ground_state": {"method": "r²SCAN+rVV10", "program": "our DFT code", "energy_above_hull_meV_per_atom": 32, "magnetic_order": "none"}, "notes_on_the_results": {"notes": ["As the Fermi level rises through the gap, the defect's charge goes from +1 to 0. (+1/0) is shallow: no deeper state of its electron was found, and a hydrogen-like model with a calculated band mass of 0.14 free-electron masses binds it by roughly 0.013 eV. No negative state was found to be stable in the gap (though the crossing (+1/−1) lies only 0.13 eV inside the conduction band).", "Counting from the valence-band top, the study from r²SCAN+rVV10's energies, in HSE06's gap of 1.2 eV, has (+1/0) shallow, about 0.013 eV from the conduction-band bottom by a hydrogen-like model.", "At a charge of +1, it has 1 Si at 1.62 Å, where Se had 1 Si at 2.32 Å, 2 Cu at 2.42 Å and 1 Cd at 2.70 Å (of which 2 Cu are now 3.53 to 3.58 Å away and 1 Cd is now 3.70 Å away), and lies 0.8 Å off the site, and 2 Cu atoms have moved 0.7 Å away from the defect's site.", "At a charge of +1, DD-RSH-CAM leaves a force of 0.8 eV/Å, net of any in the perfect cell, on an atom, so that state might gain up to some tenths of an eV by relaxing.", "These further numbers aren't settled. Another state at a charge of 0 isn't counted, since some of the charge is in a band. If it is counted, then by DD-RSH-CAM's own states, at +1, 0 and −1, (+1/0) lies 0.56 eV inside the conduction band. The energy of so spread an electron depends on the cell. At its one k-point, the perfect crystal's lowest empty level lies 0.87 eV above the conduction-band bottom, and the electron gains up to 0.18 eV by exchange with itself."]}, "run_times": {"this_property": ["Our DFT code, r²SCAN DFPT permittivity and Born charges with their ground state (8 atoms, 200 k-points, further k-points of its own for the field's response): 70 s on 16 vCPUs (AMD EPYC).", "Our DFT code, RPA@r²SCAN dielectric matrix at one q-point with its ground state (8 atoms, 4 k-points, 826 empty bands, 150 eV screening cutoff): 30 s on 16 vCPUs (AMD EPYC).", "Our DFT code, DD-RSH-CAM single point (8 atoms, 75 k-points): 50 s on 16 vCPUs (AMD EPYC).", "Our DFT code, DD-RSH-CAM's screened stand-in single point with band energies (8 atoms, 75 k-points, bands at 1 k-point): 92 s on 16 vCPUs (AMD EPYC).", "Our DFT code, r²SCAN single point, 2 runs (8 atoms): 12 s (4×4×4 k-mesh) and 23 s (200 k-points) on 4 vCPUs (AMD EPYC).", "Our DFT code, r²SCAN single point with band energies, 4 runs (8 atoms): from 16 s (5×5×5 k-mesh, bands at 4 k-points) to 46 s (128 k-points, bands at 110 k-points) on 4 vCPUs (AMD EPYC), summing to 99 s.", "Our DFT code, HSE06 single point with band energies (8 atoms, 75 k-points, bands at 1 k-point): 63 s on 16 vCPUs (AMD EPYC).", "Our DFT code, r²SCAN DFPT Γ-point phonons, permittivity and Born charges with their ground state (8 atoms, 200 k-points, further k-points of its own for the field's response): 97 s on 16 vCPUs (AMD EPYC).", "pydefect, finite-size charge corrections, 12 runs: 1 to 3 s each on 4 vCPUs (AMD EPYC), summing to 24 s.", "Its runs, timed or not, include those on the perfect crystal, and the semilocal search for the defect's structures."]}}